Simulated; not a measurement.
{"formula": "ZrC", "space_group": "Fm-3m", "property": "the bulk modulus, at the volume where the RPA's energy is least", "method": {"name": "the RPA on the bulk modulus, starting from the crystal as relaxed in r²SCAN", "program": "VASP 6.6.1; our DFT code", "by_quantity": ["bulk modulus: RPA"], "in_general": "Exact exchange plus correlation in the random-phase approximation (RPA), on r²SCAN's orbitals, at five volumes, without vibrations. The ground state's own method gives the curve's shape. Against measurements listed by Goldzak et al. (2022) and Levämäki et al. (2014), it missed on average by 2% for seven simple insulators, 4% for ten nonmagnetic transition metals and 7% for five soft metals. r²SCAN missed by 3, 8 and 6%. VASP gives the exchange and correlation energies, or our DFT code for a soft metal, and in a check the other repeats them. Our own scripts choose the cells, combine and extrapolate the runs, and fit the curve.", "caveats": ["The error is judged from the energies' scatter and their changes with the settings, and from the error of the volume, on which a modulus depends steeply. It leaves out the RPA's own error."]}, "notes": ["VASP calculated the energy by the RPA, with exact exchange, on r²SCAN's orbitals, at 10.70, 11.83, 13.07, 14.45 and 15.97 Å³ per atom.", "The error is judged from the energies' scatter and their changes with the settings, and from the error of the volume, on which a modulus depends steeply. It leaves out the RPA's own error. The calculations went as far as 216 k-points."], "structure": {"cell": {"a": 4.711}, "sites": [["Zr", "4a", 0, 0, 0], ["C", "4b", 0.5, 0.5, 0.5]], "relaxed_in": "r²SCAN", "starting_structure": "a measured one from the Crystallography Open Database"}, "values": {"bulk_modulus_by_the_RPA_in_GPa": 231}, "notes_on_the_results": {"notes": ["Bulk modulus by the RPA: 231 ± 14 GPa, at zero pressure and without vibrations. That is at 12.94 Å³ per atom, where its energy is least.", "From the same cells r²SCAN gives 230 GPa, at its own 13.07 Å³ per atom, and 240 at the RPA's volume. The two methods' own moduli differ by no more than the error, so this doesn't settle which is the larger.", "At those volumes the RPA's energy lies 377, 81, 0, 103 and 359 meV per atom above the lowest of them, and r²SCAN's figures are 428, 100, 0, 88 and 328.", "r²SCAN's curve is scaled and tilted to fit the RPA's energies, which scatter about it by 2.3 meV per atom. The symmetry is kept, so nothing here tests whether the crystal is stable."], "on_the_method": {"uncertainty_of_the_calculation": {"bulk modulus": "13 GPa"}}}, "run_times": {"this_calculation": ["Our DFT code, r²SCAN relaxation in a fixed cell, 5 runs (2 atoms, 20×20×20 k-mesh, 1 step): 3 to 6 s each on 4 vCPUs, summing to 25 s."]}}